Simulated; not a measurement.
{"formula": "GaSb", "space_group": "F-43m", "property": "a dopant's or impurity's charge states, levels and formation energy", "of": {"defect": "Zn on Ga's site"}, "series": ["Guests on Ga's site in GaSb (F-43m)", "Zn on Ga's site in different crystals"], "results": {"r²SCAN+rVV10": {"method": {"name": "r²SCAN+rVV10 supercell at one k-point, searched from several starting structures in PBEsol, corrected for its size, and set against HSE06's band edges, with the energies of the states that are stable or nearly so from a larger supercell of 128 atoms at four k-points", "program": "VASP 6.6.1 for the supercells and the alignment of the band edges, and our DFT code for the host's permittivities, gap in HSE06 and competing phases, with our own scripts for the search, the relaxations and the size correction", "known_error": "As it's run here, 23 levels of single acceptors were 0.20 eV from measured ones on average, or 48% of their mean depth, and mostly too deep. It gave no value for 1 more, which may be the harder ones. The tests of the method as it's run here weren't blind: the calculation, and our rules for which values count, were refined after results on those cases had been seen, though nothing was fitted to them. With earlier builds and no larger supercell, a blind test missed our pass mark on 15 acceptors, whose depths were 0.20 eV from measured ones on average (75% of the mean depth), and mostly too large. Formation energies were checked only for 8 interstitial 3d metals in Si, and were 0.43 eV (16%) from measured ones on average, and mostly too low.", "formation_energies": "They are VASP's, all raised by 0.01 eV, which is our DFT code's difference from it on single points at a charge of −1, each with its own elements. That is because VASP's PAW files here are lighter."}, "values": {"host_band_gap_in_HSE06_eV": 0.88, "stable_charges": [0, -1], "transition_levels": [{"charges": "0/-1", "rests_on": "a hydrogen-like model with r²SCAN's band mass", "above_valence_band_eV": 0.02, "below_conduction_band_eV": 0.86, "kind": "shallow acceptor"}], "formation_energy_with_fermi_level_at_valence_band_top_eV": {"0": 0.29, "-1": 0.31}, "formation_energy_with_fermi_level_in_mid_gap_eV": -0.13, "growth_for_these_energies": {"favours_the_defect": "most", "chemical_potentials_from_elements_at_0_K_eV": {"Zn": 0.0, "Ga": -0.3}, "in_equilibrium_with": ["solid ZnSb from the Materials Project"]}}, "bader_charges": {"method": "Bader's partition of r²SCAN+rVV10's density in our DFT code, on VASP's structures and spins, in units of e. They are usually much smaller than formal charges.", "by_the_cell's_charge": {"−1": {"guest": 0.3, "atom_that_it_replaces": 0.37, "nearest_neighbours": [{"element": "Sb", "count": 4, "mean_charge": -0.39, "in_the_perfect_crystal": -0.37}]}}}, "second_code": {"method": "Our DFT code repeated the stable states in r²SCAN+rVV10 as single points on VASP's structures and spins, with its own PAW files and its own energies of the elements. It then searched each for a lower electronic state, with the spin free and the atoms held. The structures, the band edges, any change in a larger supercell and any hydrogen-like estimate are taken from the first calculation, so those aren't checked.", "formation_energy_from_the_elements_in_mid_gap": {"VASP_eV": 0.16, "dft_eV": 0.17, "difference_as_percent": 4.9}, "search_by_charge": {"−1": "It found no state more than 0.05 eV lower."}}}, "HSE06": {"method": {"name": "HSE06 supercell at one k-point, with the atoms relaxed from where r²SCAN+rVV10 left them after a search in PBEsol, and corrected for its size, with r²SCAN+rVV10's changes of energy in a larger supercell of 128 atoms at four k-points", "program": "Our DFT code, after the semilocal runs in VASP 6.6.1, with our own scripts for the search, the relaxations and the size correction", "known_error": "As it's run here, 22 levels of single acceptors were 0.12 eV from measured ones on average, or 29% of their mean depth. It gave no value for 2 more, which may be the harder ones. The tests of the method as it's run here weren't blind: the calculation, and our rules for which values count, were refined after results on those cases had been seen, though nothing was fitted to them."}, "values": {"host_band_gap_eV": 0.88, "stable_charges": [0, -1], "transition_levels": [{"charges": "0/-1", "rests_on": "a hydrogen-like model with r²SCAN's band mass", "above_valence_band_eV": 0.02, "below_conduction_band_eV": 0.86, "kind": "shallow acceptor"}]}}, "DD-RSH-CAM": {"method": {"name": "DD-RSH-CAM supercell at one k-point, with the atoms relaxed from where r²SCAN+rVV10 left them after a search in PBEsol, and corrected for its size, with r²SCAN+rVV10's changes of energy in a larger supercell of 128 atoms at four k-points", "program": "Our DFT code, after the semilocal runs in VASP 6.6.1, with our own scripts for the search, the relaxations and the size correction", "known_error": "As it's run here, 20 levels of single acceptors were 0.53 eV from measured ones on average, or 122% of their mean depth, and mostly too deep. We count that as a miss. It gave no value for 4 more, which may be the harder ones. The tests of the method as it's run here weren't blind: the calculation, and our rules for which values count, were refined after results on those cases had been seen, though nothing was fitted to them."}, "values": {"host_band_gap_eV": 1.01, "stable_charges": [0, -1], "transition_levels": [{"charges": "0/-1", "rests_on": "a hydrogen-like model with r²SCAN's band mass", "above_valence_band_eV": 0.02, "below_conduction_band_eV": 1.0, "kind": "shallow acceptor"}]}}}, "agreement": "The functionals r²SCAN+rVV10, HSE06 and DD-RSH-CAM agree that this defect can turn negative (an acceptor level), and that it is stable at a charge of 0 and −1. A level counts here however deep it is, and needn't dope the crystal. The one level that can be compared is (0/−1): r²SCAN+rVV10, HSE06 and DD-RSH-CAM make it shallow by the same hydrogen-like model, and differ by under 1% of the gap. These results aren't independent: the hybrids start from r²SCAN+rVV10's structures and spins, or from each other's, and try no other charge, and r²SCAN+rVV10 takes HSE06's band edges.", "formation_energy_from_the_elements_in_mid_gap": {"about": "The guest comes from its element at 0 K, and any atom that it replaces returns to its own, so no compound limits their chemical potentials. The Fermi level is in the middle of HSE06's gap, and each method has its own lowest charge there. The elements have r²SCAN's structures and magnetic orders in each method, but for weak moments and moves worth under 0.05 eV, and any change that r²SCAN found in a larger supercell is added in each. Unless it's noted otherwise, the r²SCAN and rev-vdW-DF2 values are VASP's, shifted by our DFT code's difference from it on single points in r²SCAN. The HSE06 value comes from the same code and supercells as its levels, with no dispersion forces. The rev-vdW-DF2 value comes from single points in VASP on r²SCAN's structures and spins, at each charge within 0.5 eV of the lowest in r²SCAN. HSE06's and rev-vdW-DF2's formation energies haven't been checked against measurements.", "r²SCAN+rVV10": {"program": "VASP, shifted towards our DFT code", "charge": -1, "energy_eV": 0.17}, "HSE06": {"program": "our DFT code", "charge": -1, "energy_eV": 0.15, "by_charge_with_fermi_level_at_valence_band_top_eV": {"−1": 0.59}}, "rev-vdW-DF2": {"program": "VASP, shifted towards our DFT code", "charge": -1, "energy_eV": 0.1}, "agreement": {"on_the_sign": "too near zero to tell", "spread_eV": 0.07, "spread_as_percent_of_the_mean_size": 50}}, "explaining_quantities": {"about": "These are for the first supercell, and the charges that came out stable, except those whose energy is only an estimate. Each functional relaxes from the last one's structure, and stops once it's predicted to gain under 8 meV more (16 in r²SCAN, after its first step), so distances may be a few hundredths of an Å off its own minimum, or still the last one's. One k-point can split bonds that should be equal, by as much as 6% for a soft centre in a narrow gap, and so a splitting of that size doesn't show a real distortion. A guest's move off its site may be false too. Orbitals are Kohn–Sham ones at the supercell's one k-point, which misses the band edges, and count from that functional's own valence-band top with no correction for the cell's charge, so they aren't transition levels. The nearest atoms needn't all be bonded.", "host_band_edges_on_r²SCAN+rVV10's_structure_with_the_mean_potentials_aligned": {"r²SCAN+rVV10": {"valence_band_top_eV": 0.0, "conduction_band_bottom_eV": 0.5}, "HSE06": {"valence_band_top_eV": -0.2, "conduction_band_bottom_eV": 0.67}}, "host_static_permittivity_in_r²SCAN_principal_values": [16.3, 16.3, 16.3], "r²SCAN+rVV10": {"moments_and_shares": "within VASP's atomic spheres", "nearest_atoms_of_the_replaced_atom_Å": {"Sb": [2.64, 2.64, 2.64, 2.64]}, "by_charge": {"-1": {"no_atom_moved_in_this_functional": true, "nearest_atoms_Å": {"Sb": [2.58, 2.59, 2.59, 2.59]}, "guest_off_its_site_Å": 0.02, "largest_move_of_a_host_atom_Å": 0.07, "the_cell's_moment_μB": 0, "highest_filled_orbital": {"eV": -0.06, "percent_on_the_guest": 2}, "lowest_empty_orbital": {"eV": 1.23, "percent_on_the_guest": 0}}}}, "HSE06": {"moments_and_shares": "Hirshfeld's and Voronoi's, in our DFT code", "nearest_atoms_of_the_replaced_atom_Å": {"Sb": [2.64, 2.64, 2.64, 2.64]}, "by_charge": {"-1": {"nearest_atoms_Å": {"Sb": [2.61, 2.61, 2.61, 2.61]}, "guest_off_its_site_Å": 0.03, "largest_move_of_a_host_atom_Å": 0.05, "the_cell's_moment_μB": 0, "highest_filled_orbital": {"eV": -0.12, "percent_on_the_guest": 2}, "lowest_empty_orbital": {"eV": 1.65, "percent_on_the_guest": 0}}}}, "DD-RSH-CAM": {"moments_and_shares": "Hirshfeld's and Voronoi's, in our DFT code", "nearest_atoms_of_the_replaced_atom_Å": {"Sb": [2.64, 2.64, 2.64, 2.64]}, "by_charge": {"-1": {"nearest_atoms_Å": {"Sb": [2.62, 2.62, 2.62, 2.62]}, "guest_off_its_site_Å": 0.03, "largest_move_of_a_host_atom_Å": 0.05, "the_cell's_moment_μB": 0, "highest_filled_orbital": {"eV": -0.09, "percent_on_the_guest": 2}, "lowest_empty_orbital": {"eV": 1.64, "percent_on_the_guest": 0}}}}}, "structure": {"host": {"relaxed_in": "r²SCAN+rVV10", "relaxed_by": "our DFT code", "cell": {"a": 6.105}, "sites": [["Ga", "4a", 0, 0, 0], ["Sb", "4c", 0.25, 0.25, 0.25]], "starting_structure": "a calculated one from the Materials Project"}, "defect_in_r²SCAN+rVV10": {"supercell_vectors_Å": [[9.157, 0.0, -9.157], [0.0, 9.157, -9.157], [9.157, 9.157, 0.0]], "the_16_nearest_atoms_from_the_guest_by_charge_Å": {"-1": [["Sb", 1.48, 1.51, 1.48], ["Sb", -1.49, 1.51, -1.48], ["Sb", 1.51, -1.48, -1.5], ["Sb", -1.5, -1.48, 1.51], ["Ga", -3.04, -3.02, 0.04], ["Ga", 0.04, -3.02, -3.04], ["Ga", -3.03, 0.05, -3.03], ["Ga", -0.03, -3.02, 3.04], ["Ga", 3.04, -3.02, -0.03], ["Ga", 3.03, 0.05, 3.03], ["Ga", -0.02, 3.05, -3.03], ["Ga", 0.02, 3.05, 3.03], ["Ga", 3.03, 3.05, 0.03], ["Ga", 3.05, -0.01, -3.04], ["Ga", -3.04, -0.01, 3.04], ["Ga", -3.04, 3.05, -0.03]]}}}, "notes": {"on all the methods": ["Charges from +1 to −1 were calculated, in a supercell of 54 atoms whose images lie 12.9 Å apart. There, at one mean-value k-point, away from Γ, VASP relaxed twelve defect structures with PBEsol, and then, with r²SCAN+rVV10, the best at each charge that the defect held. A relaxation stops, often at its first step in the second functional, once it is predicted to gain under 4 meV more in the first or 8 meV in the second (16 after its first step), and that gain is counted. One that runs out of steps may have up to 50 meV left. The size correction (after Kumagai and Oba) uses a static permittivity of 16.3. Across a direct gap of only 0.53 eV that permittivity may be too large, and so the correction too small. Of the structures in PBEsol, 4 began from random distortions, at a charge of −1. Where PBEsol left other forms near the best there, the lowest few were relaxed in r²SCAN+rVV10 too. That stage found no clearly lower state that is counted.", "Only the nearest neighbours are listed, so longer bonds may be left out.", "Every value leaves out spin–orbit coupling, which in r²SCAN+rVV10 narrows the host's gap by 0.22 eV (42%).", "The host was relaxed with its symmetry kept. On a coarser k-mesh that both codes took, VASP's gap with the supercell's PAW files differs from our DFT code's in HSE06 by +0.007 eV (+0.8%), and in DD-RSH-CAM by +0.060 eV (+5.9%). The conduction-band bottom is set by our DFT code's gap, so depths below it from VASP's cells would change by as much against VASP's own.", "DD-RSH-CAM's share of exact exchange comes from the electronic permittivity in r²SCAN, and wasn't made self-consistent. Fitted to the screening in the random-phase approximation on r²SCAN's bands, its inverse range is 1.16 Å⁻¹.", "The search can still miss a lower structure. In 91 settled defects of a random sample, twelve further random starting structures at each charge that they held lowered the least energy at some Fermi level by over 0.1 eV in 11, in r²SCAN's first supercell. The median of those falls was 0.4 eV (17% of the gap), and the largest 1.9 eV. Counting unstable charges too, 27 of 424 states fell by over 0.1 eV. This record's values include no such further random structures.", "To scale any error here, 0.1 eV is 11% of this crystal's gap in HSE06. The tests and other runs of ours that the methods' notes cite mostly used earlier builds of the programs."], "on r²SCAN+rVV10": ["Aligned by the mean electrostatic potential, HSE06's valence-band top lies 0.20 eV below r²SCAN+rVV10's, and its conduction-band bottom 0.18 eV above r²SCAN+rVV10's, whose gap is 0.50 eV with the supercell's settings. Unless it is said below, a deep level stays put while those edges move, so its depth changes by that edge's shift.", "With r²SCAN+rVV10, VASP also relaxed the states that are stable or nearly so in a larger supercell, of 128 atoms whose images lie 17.3 Å apart, and corrected them likewise. That changed their energies by 0.00 eV at −1. In that cell they and the perfect crystal were last relaxed with four k-points in place of one, which by itself changed their energies by up to 0.01 eV. The results include those changes, while the structures are the first cell's. Any other charge takes the change of the nearest one that was repeated. Counting from the valence-band top, the first cell alone gave (0/−1) shallow, about 0.016 eV from the valence-band top by a hydrogen-like model.", "The level (0/−1) is shallow: no deeper state of its hole was found by a search that began in PBEsol, and a hydrogen-like model with a calculated band mass of 0.31 free-electron masses binds it by roughly 0.016 eV.", "At a charge of −1, it has 4 Sb at 2.59 Å, where Ga had 4 Sb at 2.64 Å.", "With the Fermi level less than 0.57 eV below the conduction-band bottom its energy is below zero, so it would form until it had pushed the Fermi level back.", "The chemical potentials rest on energies at 0 K in r²SCAN+rVV10, by our DFT code, of the elements, the host and any competing phases, each relaxed within its symmetry and searched for lower magnetic states in small cells. Those phases were picked from lists of known and predicted crystals by earlier calculations and learned potentials' estimates, so one may have been missed. Unmeasured cells that seem to be only the host with a little of the guest weren't counted.", "The formation energy depends only on the difference between the two chemical potentials, and other pairs may give the same."], "on HSE06": ["Our DFT code then relaxed the perfect cell and two of the defect's structures in HSE06, on the same lattice but without dispersion forces. The perfect cell's atoms hardly moved. The valence-band top is the perfect cell's highest level, moved by HSE06's step from its k-point to the true top, and the gap of 0.9 eV is HSE06's by our DFT code.", "At each structure's end our DFT code searched for a lower electronic state, with the net spin free. The atoms were held in that search, so it can miss a state that is lower only once they have moved. For the states that count it found none more than 0.03 eV lower.", "With r²SCAN+rVV10, VASP also relaxed the states that are stable or nearly so in a larger supercell, of 128 atoms whose images lie 17.3 Å apart, and corrected them likewise. That changed their energies by 0.00 eV at −1. In that cell they and the perfect crystal were last relaxed with four k-points in place of one, which by itself changed their energies by up to 0.01 eV. HSE06 wasn't run in that cell, and its energies at those charges are given the same changes. Any other charge takes the change of the nearest one that was repeated.", "As the Fermi level rises through the gap, the defect's charge goes from 0 to −1. (0/−1) is shallow: no deeper state of its hole was found, and a hydrogen-like model with a calculated band mass of 0.31 free-electron masses binds it by roughly 0.016 eV. No positive state was found to be stable in the gap.", "Counting from the valence-band top, the study from r²SCAN+rVV10's energies, in the same gap, has (0/−1) shallow, about 0.016 eV from the valence-band top by a hydrogen-like model.", "At a charge of −1, it has 4 Sb at 2.61 Å, where Ga had 4 Sb at 2.64 Å.", "In HSE06 some of the charge is in a band at a charge of 0, so that state is left out.", "The defect's own relaxation in HSE06 gained 0.01 eV at −1.", "These further numbers aren't settled. A state at a charge of 0 isn't counted, since some of the charge is in a band. If it is counted, then by HSE06's own states, at 0 and −1, (0/−1) lies 0.06 eV above the valence-band top. The energy of so spread a hole depends on the cell. At its one k-point, the perfect crystal's highest filled level lies 0.20 eV below the valence-band top, and the hole gains up to 0.09 eV by exchange with itself.", "A shallow level's depth isn't the hybrid's own, since the model takes the mass and permittivity that the study in r²SCAN used."], "on DD-RSH-CAM": ["Our DFT code then relaxed the perfect cell and two of the defect's structures in DD-RSH-CAM, on the same lattice but without dispersion forces. The perfect cell's atoms hardly moved. The valence-band top is the perfect cell's highest level, moved by DD-RSH-CAM's step from its k-point to the true top, and the gap of 1.0 eV is DD-RSH-CAM's by our DFT code. DD-RSH-CAM's share of exact exchange falls from 100% at short range to 7% at long range, which is the inverse of the crystal's electronic permittivity, and is half way between at 0.4 Å.", "At each structure's end our DFT code searched for a lower electronic state, with the net spin free. The atoms were held in that search, so it can miss a state that is lower only once they have moved. For the states that count it found none more than 0.03 eV lower.", "With r²SCAN+rVV10, VASP also relaxed the states that are stable or nearly so in a larger supercell, of 128 atoms whose images lie 17.3 Å apart, and corrected them likewise. That changed their energies by 0.00 eV at −1. In that cell they and the perfect crystal were last relaxed with four k-points in place of one, which by itself changed their energies by up to 0.01 eV. DD-RSH-CAM wasn't run in that cell, and its energies at those charges are given the same changes. Any other charge takes the change of the nearest one that was repeated.", "As the Fermi level rises through the gap, the defect's charge goes from 0 to −1. (0/−1) is shallow: no deeper state of its hole was found, and a hydrogen-like model with a calculated band mass of 0.31 free-electron masses binds it by roughly 0.016 eV. No positive state was found to be stable in the gap.", "Counting from the valence-band top, the study from r²SCAN+rVV10's energies, in HSE06's gap of 0.9 eV, has (0/−1) shallow, about 0.016 eV from the valence-band top by a hydrogen-like model.", "At a charge of −1, it has 4 Sb at 2.62 Å, where Ga had 4 Sb at 2.64 Å.", "In DD-RSH-CAM some of the charge is in a band at a charge of 0, so that state is left out.", "The defect's own relaxation in DD-RSH-CAM gained 0.01 eV at −1.", "These further numbers aren't settled. A state at a charge of 0 isn't counted, since some of the charge is in a band. If it is counted, then by DD-RSH-CAM's own states, at 0 and −1, (0/−1) lies 0.12 eV above the valence-band top. The energy of so spread a hole depends on the cell. At its one k-point, the perfect crystal's highest filled level lies 0.17 eV below the valence-band top, and the hole gains up to 0.11 eV by exchange with itself.", "A shallow level's depth isn't the hybrid's own, since the model takes the mass and permittivity that the study in r²SCAN used."]}, "run_times": ["HSE06 single point, with a search for lower states, in our DFT code (54 atoms): 175 s on 8 vCPUs (AMD EPYC).", "HSE06 relaxation, with a search for lower states, in our DFT code, 3 runs (54 atoms): 77 to 627 s each on 8 vCPUs (AMD EPYC, Intel Xeon).", "HSE06 band edges of the host in our DFT code (2 atoms): 7 s on 16 vCPUs (AMD EPYC).", "DD-RSH-CAM single point, with a search for lower states, in our DFT code (54 atoms): 216 s on 8 vCPUs (AMD EPYC).", "DD-RSH-CAM relaxation, with a search for lower states, in our DFT code, 3 runs (54 atoms): 134 to 1,383 s each on 8 vCPUs (AMD EPYC, Intel Xeon).", "DD-RSH-CAM band edges of the host in our DFT code (2 atoms): 6 s on 16 vCPUs (AMD EPYC).", "HSE06 single point of a reference in our DFT code, 2 runs (2 to 4 atoms): 15 to 23 s each on 8 vCPUs (AMD EPYC).", "r²SCAN+rVV10 single point, with a search for lower states, in our DFT code, 2 runs (54 atoms): 44 to 92 s each on 8 vCPUs (AMD EPYC, Intel Xeon).", "r²SCAN+rVV10 single point of a reference in our DFT code, 2 runs (2 to 4 atoms): 6 s each on 8 vCPUs (AMD EPYC)."]}